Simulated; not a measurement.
{"formula": "SrBi2Sb", "space_group": "P4/mmm", "property": "orbital make-up of the electronic states", "method": {"name": "r²SCAN+rVV10, with Löwdin's projections of the states", "program": "our DFT code", "known_error": "In our tests on 61 crystals, our DFT code and VASP agreed within 0.05 eV on a centre and 1 point on a share nine times in ten, but another choice of orbitals often changes a share by 10 to 60% of itself, and typically moves a centre by 0.1 eV, or by 0.3 for an early metal's d and 0.7 for a metal's p."}, "notes": ["Our DFT code projects the states on free atoms' orbitals, made orthogonal by Löwdin's method, and our own script averages over energy, so counts and shares are approximate.", "A shell's centre is the mean energy of the middle 80% of its filled states, over all its element's atoms, and its marks are the means around their 10% and 90% points. Its count includes its share of the bonds, so a formally empty shell has one too.", "Energies are from the Fermi level, and states are counted down to −17 eV. A shell may have gaps between its marks, so its centre is a mean and needn't be a level. Weight in a distant band can pull a mark far out, and the centre too.", "Densities of states are of both spins, and are converged to about 5%, except beside narrow peaks and in dips. Those at the Fermi level are averaged over about 0.1 eV, so beside a steep edge they take in its tail.", "The rest of the states lies in shells that aren't named, such as most elements' outer s, or in no orbital, as between the atoms. Most metals' empty p shells aren't projected on, so their neighbours' counts and shares take in part of that weight.", "The empty d shell of Sr is projected on for the shares, and not for the counts.", "The d shell of Sr is wide enough to take in part of the neighbours' states, so its weight at the Fermi level can be too high.", "These states are calculated without spin–orbit coupling, which would split Bi 6p and Sb 5p."], "structure": {"cell": {"a": 4.876, "c": 5.161}, "sites": [["Sr", "1a", 0, 0, 0], ["Bi", "2e", 0, 0.5, 0.5], ["Sb", "1c", 0.5, 0.5, 0]], "relaxed_in": "r²SCAN+rVV10", "starting_structure": "a calculated one from the Alexandria database"}, "values": {"filled_shells": {"Bi 6s": {"electrons_per_atom": 1.9, "centre_eV": -10.89, "lower_mark_eV": -12.3, "upper_mark_eV": -6.4}, "Bi 6p": {"electrons_per_atom": 3.4, "centre_eV": -2.59, "lower_mark_eV": -5.8, "upper_mark_eV": -0.5}, "Sb 5s": {"electrons_per_atom": 1.9, "centre_eV": -8.94, "lower_mark_eV": -10.1, "upper_mark_eV": -4.9}, "Sb 5p": {"electrons_per_atom": 3.6, "centre_eV": -2.46, "lower_mark_eV": -4.8, "upper_mark_eV": -0.6}}, "states_at_the_fermi_level_per_eV_per_atom": 0.46, "mean_states_per_eV_per_atom_in_ranges_from_the_fermi_level": {"−1.5 to 0 eV": 0.53, "−0.3 to 0 eV": 0.51, "0 to 0.3 eV": 0.44, "0 to 1.5 eV": 0.45}, "shares_at_the_fermi_level_percent": {"Bi 6p": 51, "Sb 5p": 27, "Sr 4d": 12, "Bi 6s": 4, "Sb 5s": 2, "the rest": 4}, "states_at_the_fermi_level_per_eV_per_atom_of_its_element": {"Sr 4d": 0.23, "Bi 6s": 0.035, "Bi 6p": 0.47, "Sb 5s": 0.045, "Sb 5p": 0.49}}, "ground_state": {"method": "r²SCAN+rVV10", "program": "our DFT code", "energy_above_hull_meV_per_atom": 89, "magnetic_order": "none"}, "notes_on_the_results": {"notes": ["Within 1.5 eV of the Fermi level the density of states, per eV and atom and averaged over about 0.1 eV, is highest (0.90) at −0.95 eV. It stays above half of that from −1.18 to +0.03 eV. Within 1.5 eV of the Fermi level it is lowest (0.18) at −1.40 eV."]}, "run_times": {"this_property": ["Our DFT code, r²SCAN+rVV10 single point with density of states, 2 runs (4 atoms, 7×7×7 k-mesh, 2,548-point k-mesh for the density of states): 26 to 28 s each on 4 vCPUs (AMD EPYC).", "Of these, the runs added for the analysis of the shells (methods run: r²SCAN+rVV10) used 1.7 vCPU-minutes.", "Of these, the runs added for the analysis of the Fermi level (methods run: r²SCAN+rVV10) used 1.9 vCPU-minutes.", "A calculation may also rest on runs that weren't added for it."]}}